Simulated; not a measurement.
{"formula": "C10H13Cl2N3O4", "space_group": "P-1", "property": "Bader charges", "method": {"name": "r²SCAN+rVV10, with Bader's analysis of the density", "program": "our DFT code", "known_error": "In our tests on over 100 crystals, our DFT code's and VASP's mean charges of an element differed by 0.01 e in the median, and by about 0.3 e at most, in perchlorates, where our DFT code's match a calculation with all the electrons."}, "notes": ["Sites are numbered by element in the order of the structure's list, and are given only where an element's atoms differ by 0.05 e or more.", "A Bader charge is not an oxidation state: in a salt it's usually smaller, and in an alloy it also counts how the atoms share the space.", "Our own script averages the atoms' charges, and gives any maximum of the density on a bond between two like atoms of a non-metal or metalloid to those atoms.", "The remaining notes are on the crystal's structure and ground state.", "In a crystal of molecules, the gap in r²SCAN+rVV10 was typically 35 to 45% narrower than by G₀W₀ in our tests."], "values": {"mean_charges_e": {"C": 0.5, "H": 0.35, "O": -1.28, "N": -1.33, "Cl": -0.23}, "charges_of_unlike_sites_e": {"C1": 0.04, "C2": 0.0, "C3": 1.74, "C4": 0.07, "C5": 0.35, "C6": 0.03, "C7": 0.51, "C8": 0.36, "C9": 0.08, "C10": 1.8, "H1": 0.05, "H2": 0.1, "H3": 0.63, "H4": 0.64, "H5": 0.07, "H6": 0.05, "H7": 0.09, "H8": 0.52, "H9": 0.07, "H10": 0.63, "H11": 0.55, "H12": 0.55, "H13": 0.63, "N1": -1.29, "N2": -1.38, "N3": -1.33}, "mean_basin_volumes_Å3": {"C": 8.4, "H": 3.8, "O": 17.4, "N": 14.2, "Cl": 29.3}}, "structure": {"cell": {"a": 8.028, "b": 8.365, "c": 9.868, "alpha": 85.34, "beta": 74.97, "gamma": 74.5}, "sites": [["C", "2i", 0.0017, 0.2412, 0.4887], ["C", "2i", 0.0501, 0.8339, 0.6085], ["C", "2i", 0.091, 0.0687, 0.2742], ["C", "2i", 0.1246, 0.676, 0.3988], ["C", "2i", 0.1915, 0.3312, 0.9869], ["C", "2i", 0.2301, 0.8231, 0.5925], ["C", "2i", 0.3069, 0.6639, 0.3784], ["C", "2i", 0.2963, 0.1606, 0.9233], ["C", "2i", 0.3556, 0.7378, 0.4802], ["C", "2i", 0.4442, 0.3554, 0.8218], ["H", "2i", 0.0542, 0.3611, 0.9783], ["H", "2i", 0.1419, 0.2303, 0.4764], ["H", "2i", 0.1095, 0.8696, 0.9], ["H", "2i", 0.1502, 0.8583, 0.0466], ["H", "2i", 0.1944, 0.3372, 0.096], ["H", "2i", 0.2261, 0.1189, 0.8569], ["H", "2i", 0.2729, 0.8818, 0.6665], ["H", "2i", 0.259, 0.5676, 0.9159], ["H", "2i", 0.3214, 0.0667, 1.0037], ["H", "2i", 0.4, 0.1911, 0.2177], ["H", "2i", 0.4252, 0.8958, 0.2071], ["H", "2i", 0.4332, 0.4572, 0.2433], ["H", "2i", 0.4124, 0.7805, 0.8726], ["O", "2i", 0.0406, 0.0053, 0.1852], ["O", "2i", 0.1874, 0.8006, 0.9566], ["O", "2i", 0.2511, 0.0558, 0.2742], ["O", "2i", 0.463, 0.2735, 0.1725], ["N", "2i", 0.2888, 0.4433, 0.8989], ["N", "2i", 0.4331, 0.5772, 0.2649], ["N", "2i", 0.4617, 0.1939, 0.8388], ["Cl", "2i", 0.0551, 0.5875, 0.278], ["Cl", "2i", 0.4212, 0.2783, 0.5338]], "relaxed_in": "r²SCAN+rVV10", "starting_structure": "a measured one from the Crystallography Open Database"}, "ground_state": {"method": "r²SCAN+rVV10", "program": "our DFT code", "energy_above_hull_meV_per_atom": 228, "magnetic_order": "none"}, "notes_on_the_results": {"notes": ["The remaining notes are on the crystal's structure and ground state.", "Its volume ends 8% smaller than in the measured structure from which it began. The calculation leaves out thermal and zero-point expansion."]}, "run_times": {"this_property": ["Our DFT code, r²SCAN+rVV10 single point with Bader charges (64 atoms, 75 k-points): 61 s on 16 vCPUs (Intel Xeon)."]}}